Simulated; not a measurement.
{"formula": "CrNi2Pd6", "space_group": "C2/m", "property": "magnetic ground state among collinear orders", "method": {"name": "r²SCAN", "program": "dft", "known_error": "On metals of V to Ni other than oxides and halides in our tests, it told rightly whether a magnet has a net moment or is an antiferromagnet in 82 of 96, made strong magnets' net moments 14% too large on average, and gave moments to 13 of 22 that have no magnetic order. Its competing phases and elements may have used any of our builds. Put on one zero, their energies agreed within 0.13 meV per atom in nine of ten, but about one magnetic run in fifty ended in another state."}, "notes": ["The moments are spins alone, and a site's is that within a sphere whose radius is about 0.4 of its atom's shortest bond.", "A label such as Pd1 counts that element's sites, in the structure's order.", "The polarisation is averaged over about 0.1 eV.", "Moments that are too large can reverse the polarisation's sign, as they do in iron.", "r²SCAN puts the magnetic metals Cr, Fe and Co too low in energy beside many of their compounds, so one that has been made can seem unstable, most of all where that element is among its competing phases.", "In our tests r²SCAN made most magnetic metals' net moments too large, a few by over half. A weak moment can be several times too large, and even a large one may not be real."], "caution": "Some of these results are doubtful; see the notes after them.", "structure": {"cell": {"a": 8.444, "b": 3.906, "c": 7.995, "beta": 106.23}, "sites": [["Cr", "2a", 0, 0, 0], ["Ni", "4i", 0.3274, 0, 0.771], ["Pd", "4i", 0.0025, 0, 0.3234], ["Pd", "4i", 0.333, 0, 0.4443], ["Pd", "4i", 0.3373, 0, 0.1032]], "relaxed_in": "r²SCAN", "starting_structure": "a calculated one from the Alexandria database"}, "values": {"magnetic_order": "ferrimagnetic", "kind_of_order_is_decided_in_this_method": false, "net_moment_μB_per_formula_unit": 0.63, "magnetisation_T": 0.058, "site_moments_μB": {"Cr": 3.14, "Ni": -1.09, "Pd1": -0.13, "Pd2": -0.18, "Pd3": -0.1}, "spin_polarisation_at_fermi_level_percent": 70, "list_of_orders": [{"order": "the ground state's order (spins opposed in all of the Cr–Ni pairs at 2.80 Å, all at 3.73 Å and none of the Ni–Ni pairs at 4.58 Å)", "energy_meV_per_magnetic_atom": -6.2}, {"order": "parallel spins", "energy_meV_per_magnetic_atom": 0}, {"order": "spins opposed in all of the Cr–Ni pairs at 2.80 Å, none at 3.73 Å and none of the Ni–Ni pairs at 4.58 Å", "energy_meV_per_magnetic_atom": 2.5}]}, "ground_state": {"method": "r²SCAN", "program": "dft", "energy_above_hull_meV_per_atom": 52}, "notes_on_the_results": {"notes": ["By their coarse meshes of k-points, the list's energies can be several meV off.", "The magnetic order is undecided, since the lowest states are too close to rank with confidence. The values are for one of them. Spins are opposed in all of the Cr–Ni pairs at 2.79 Å and in all at 3.72 Å.", "This is the lowest state found from 15 collinear starts. The list's distances and energies, per Cr or Ni atom, are from rougher runs with fewer k-points, on the structure relaxed from parallel spins. With the two compared states relaxed and with the full k-points, none of them lies lower. The list leaves out further states, from +10.0 up."]}}